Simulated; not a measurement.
{"material": "amorphous Al₅₀Ba₂₄Hf₁₈La₈ oxynitride with 22% N", "nominal_atomic_percent": {"Al": 21.51, "Ba": 10.33, "Hf": 7.74, "La": 3.44, "N": 12.53, "O": 44.44}, "how_its_cells_were_made": "The learned potential PET-MAD-S 1.6 cooled 6 melts of about 99 atoms (starting temperature 3500 to 4500 K) at 76 to 99 K/ps, with its pressure corrected to DFT's, to 45% of their starting temperature, and then to 300 K in a few ps. VASP, in r²SCAN+rVV10 without spin, then relaxed each glass's atoms and volume at 0 K. Springs kept the hot anions from pairing. So fast a quench leaves more disorder than a real glass has, and the composition may really crystallise or unmix.", "cell": "Number 6 of 6. One cell's values scatter about the glass's.", "atoms_in_the_cell": {"Al": 21, "Ba": 10, "Hf": 8, "La": 3, "N": 12, "O": 44}, "structure": {"method": "A learned potential's quench, last relaxed in r²SCAN+rVV10 by our DFT code.", "cubic_cell_side_angstrom": 11.294, "positions_angstrom": {"Al": [[5.8, 5.27, 0.3], [5.73, 10.87, 0.2], [1.47, 9.63, 9.75], [9.37, 10.8, 4.92], [8.89, 2.26, 3.76], [6.34, 2.48, 1.63], [8.35, 9.36, 0.61], [2.04, 1.75, 4.97], [10.9, 4.87, 10.07], [10.25, 11.29, 10.48], [8.79, 5.04, 8.64], [10.85, 4.1, 4.56], [4.01, 1.14, 2.47], [8.42, 11.21, 7.69], [5.91, 8.32, 10.51], [8.26, 4.01, 6.12], [1.31, 2.05, 10.06], [2.74, 0.04, 7.47], [3.55, 3.61, 0.84], [5.12, 7.65, 2.01], [3.47, 0.77, 10.43]], "Ba": [[3.32, 3.72, 8.11], [5.88, 1.8, 5.61], [9.1, 8.21, 8.75], [1.71, 7.1, 3.2], [0.71, 2.97, 1.93], [4.65, 4.9, 4.18], [0.66, 6.11, 6.79], [8.76, 5.47, 1.41], [7.01, 7.79, 5.54], [10.78, 2.12, 7.24]], "Hf": [[5.72, 10.46, 8.3], [7.35, 11.2, 2.97], [0.67, 9.63, 6.19], [3.46, 7.89, 7.8], [3.13, 9.4, 0.86], [5.86, 6.05, 8.43], [2.44, 6.23, 11.03], [11.1, 7.93, 0.15]], "La": [[7.18, 2.37, 9.58], [3.78, 9.94, 4.61], [0.03, 10.66, 2.46]], "N": [[0.29, 5.96, 0.07], [4.4, 10.71, 6.85], [5.19, 9.06, 0.75], [2.77, 6.39, 8.92], [7.67, 6.23, 7.81], [1.81, 8.25, 10.91], [1.71, 0.17, 5.94], [5.2, 0.4, 9.9], [2.39, 1.25, 8.82], [5.11, 8.45, 8.88], [9.39, 0.54, 3.38], [4.61, 2.82, 2.07]], "O": [[2.42, 1.21, 3.27], [3.49, 7.24, 1.31], [2.06, 9.66, 8.11], [8.62, 2.38, 5.47], [4.9, 7.97, 3.73], [2.71, 2.32, 11.2], [4.07, 0.14, 0.99], [6.79, 3.77, 0.49], [3.34, 2.8, 5.6], [6.77, 0.8, 1.02], [5.77, 4.08, 8.73], [6.97, 0.91, 7.74], [9.87, 4.71, 5.87], [9.81, 3.66, 3.17], [9.18, 0.53, 9.2], [0.7, 3.6, 9.49], [9.05, 7.81, 0.13], [5.24, 0.24, 3.49], [7.17, 9.65, 10.59], [11.15, 8.4, 2.0], [6.03, 6.13, 1.84], [7.64, 10.39, 4.82], [6.77, 4.52, 5.36], [4.74, 6.64, 6.77], [7.27, 2.22, 3.09], [2.2, 8.34, 5.77], [9.16, 4.38, 10.32], [7.61, 9.44, 2.17], [8.46, 3.5, 7.85], [9.79, 11.12, 6.59], [4.22, 4.83, 11.03], [9.6, 10.59, 0.65], [2.32, 10.74, 10.79], [0.05, 1.26, 11.01], [0.46, 2.59, 4.85], [10.94, 8.31, 7.15], [0.78, 5.23, 4.26], [7.52, 9.7, 7.58], [10.77, 9.71, 4.55], [6.31, 6.56, 10.48], [2.35, 9.69, 2.63], [11.04, 9.75, 9.96], [10.39, 5.78, 8.65], [2.32, 4.71, 1.4]]}}, "density": {"method": "The volume that VASP's r²SCAN+rVV10 gave after the learned potential's quench.", "known_error": "It was 4% from the measured density (root mean square) in 45 oxide glasses and dense films.", "g_per_cm3": 5.37}, "thermal_conductivity": {"method": "Calculated by the harmonic theory of Allen and Feldman, in r²SCAN+rVV10 without spin, by our plane-wave PAW DFT code. That relaxed the cell's atoms again at its volume, to 0.003 eV/Å, and found its force constants by perturbation theory, at 500 eV and Γ. They were interpolated to 4×4×4 wavevectors, with the long-ranged forces of the Born charges. A mode's diffusivity sums its couplings to the others by the heat flux, and we gave that sum's delta function a Gaussian's standard deviation of 1.2 meV, which is four spacings of the lower half of the modes. The modes have Bose–Einstein statistics, and the structure is frozen at every temperature. Anharmonicity, the long free paths of sound waves, any electrons' heat and a film's interfaces are left out.", "known_error": "It usually reads low, and it failed its check on films. For about 55 bulk oxide glasses at room temperature, it gave a median 0.8 of the measured value, and 0.65 to 1.1 for eight in ten. About a quarter of those were measured as diffusivities, which we multiplied by our own heat capacities. For 19 oxide and nitride films the median was 0.8 too, but that range was 0.5 to 1.6, and it predicted the changes between one laboratory's films no better than assuming none. In–Zn and In–Ga–Zn oxides read 0.45 to 0.75, and no oxide of Hf or Zr could be checked. Other temperatures are nearly unchecked, and the cold values can be much lower still, as Si₃N₄'s was at 100 K.", "cautions": ["Some of these results are doubtful; see the notes after them."], "at_300_k_w_per_m_k": 0.636, "along_x_y_and_z_at_300_k_w_per_m_k": [0.695, 0.603, 0.609], "by_temperature_w_per_m_k": {"100 K": 0.316, "150 K": 0.434, "200 K": 0.522, "250 K": 0.588, "300 K": 0.636, "400 K": 0.698, "500 K": 0.733, "600 K": 0.755}, "notes_on_the_results": {"cautions": ["In this cell, some interpolated modes away from Γ are imaginary, and are left out."]}}, "dielectric_response": {"method": "Perturbation theory in r²SCAN+rVV10 by our DFT code, on a shifted 2×2×2 mesh, with the ions' part from the harmonic modes at Γ. One soft mode can dominate that part in a cell.", "known_error": "These weren't themselves checked against measurements. In 356 oxide cells both constants were a median 2% above those of a method in VASP, whose static constant erred by about 25% against measured oxides. That one was 1.6 to 1.8 times too high for five of nine films with much La or Zr, and only 0.4 to 0.6 of the four highest measured constants, those of Nb₂O₅, SrTa₂O₆, LaLuO₃ and a bismuth borate.", "electronic_dielectric_constant": 3.69, "static_dielectric_constant": 14.0, "mean_born_charges_e": {"Al": 2.6, "Ba": 2.71, "Hf": 3.96, "La": 4.12, "N": -2.54, "O": -2.17}}, "run_times": ["r²SCAN+rVV10 relaxation, perturbation theory with a field and Allen–Feldman sums in our DFT code (98 atoms): 564 s on 16 vCPUs (AMD EPYC)."]}